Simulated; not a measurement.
{"material": "amorphous Hf₀.₉Be₀.₁O₁.₉ on GaN", "family": "amorphous insulators on GaN and silicon carbide", "design": {"channel": "GaN", "host": "Hf", "guest": "Be", "share": 0.1, "nitrogen": 0}, "what": "one cell of amorphous Hf₀.₉Be₀.₁O₁.₉", "formula": "Be4Hf32O68", "method": "Quenched from the melt with the learned potential PET-MAD, which also gave the vibrations, and relaxed with its cell in r²SCAN (our DFT code). The gap with vibrations is from one snapshot, so its difference from the gap at rest is noisy. A gap is at Γ. It passes over one filled level for every 20 anions, and up to as many empty ones that are spread over fewer than ten atoms. The optical permittivity is from r²SCAN in VASP.", "check_against_measurements": {"summary": "Barriers for holes were compared with 18 photoemission values from three groups, mostly of simple oxides on GaN. A change of insulator within one group's values was 0.63 eV off, against 1.03 eV for predicting no change, but among the metal oxides alone it was hardly better than predicting no change. Barriers for electrons failed the same check (1.6 eV off, no better than no change), and oxynitrides, the interface's own dipole and the other properties are unchecked.", "properties": {"barrier for holes": {"bar": "missed, with an error in a change of 0.63 eV, where 0.5 was allowed and predicting no change gives 1.03", "least_change_taken_as_resolved": "0.65 eV"}}, "failed": {"barrier for electrons": "an error in a change of 1.63 eV, against a bar of 0.50 and 1.60 for predicting no change"}}, "known_limit": "Against 12 measured cases on GaN and SiC, ten of this method's conduction edges were within about 0.8 eV, as often high as low. MgO's was about 3 eV too low, and that of an oxide of Al and Ti 1.5 eV too high. So a change in the barrier for electrons between insulators was no better than predicting none.", "caveats": ["By our own rule, a cell is partly crystallised if its cations' strongest Bragg peak is over half a perfect crystal's. Glassy ones have 0.15 to 0.4 of it, and some lie between.", "The hybrid's gaps of these glasses can miss those of real films by about 2 eV either way. Silica's is 9.9 eV against a measured 8.9 (Afanas'ev and Stesmans, 2000), and MgO's barriers on GaN are 2.3 eV for holes and 0.1 for electrons, against a measured 1.2 and 2.8 (Supardan and colleagues, 2019)."], "quench_ps": 13.8, "partly_crystallised": false, "density_g_cm3": 8.607, "optical_permittivity_zz": 4.025, "gap_ev": {"r2scan": 4.615, "hse06": 5.696, "dielectric_dependent_pbe0": 6.445, "dielectric_dependent_pbe0_with_vibrations": 6.21}, "cations": {"Be": {"anions_around": 3.75, "median_bond_angstrom": 1.62}, "Hf": {"anions_around": 6.469, "median_bond_angstrom": 2.11}}, "largest_force_left_ev_angstrom": 0.057, "structure_from_learned_potential": {"lattice_angstrom": [[10.972, 0.0, 0.0], [0.0, 10.972, 0.0], [0.0, 0.0, 10.972]], "sites_fractional": [["Be", 0.0995, 0.9112, 0.4616], ["Hf", 0.66, 0.3173, 0.0608], ["O", 0.0082, 0.0084, 0.507], ["O", 0.1336, 0.6588, 0.8597], ["O", 0.2062, 0.1636, 0.1847], ["O", 0.406, 0.3325, 0.7988], ["O", 0.6781, 0.3581, 0.3836], ["Hf", 0.2011, 0.303, 0.3357], ["O", 0.2829, 0.6733, 0.6113], ["Hf", 0.8701, 0.6557, 0.3235], ["Be", 0.2544, 0.0134, 0.7529], ["O", 0.5234, 0.0352, 0.0797], ["Hf", 0.3603, 0.5461, 0.1085], ["Hf", 0.1811, 0.999, 0.0482], ["Be", 0.4461, 0.3008, 0.9276], ["Hf", 0.0658, 0.717, 0.0314], ["O", 0.4811, 0.3403, 0.5444], ["O", 0.8213, 0.6772, 0.5177], ["O", 0.3656, 0.1096, 0.72], ["O", 0.488, 0.419, 0.0089], ["O", 0.3048, 0.4367, 0.4147], ["Hf", 0.0754, 0.4845, 0.8123], ["Hf", 0.4022, 0.1434, 0.1677], ["O", 0.7539, 0.9667, 0.4757], ["Hf", 0.6755, 0.3047, 0.5634], ["O", 0.3512, 0.7147, 0.3815], ["O", 0.4372, 0.7366, 0.1702], ["Hf", 0.7407, 0.1423, 0.8383], ["O", 0.1306, 0.1037, 0.7384], ["O", 0.295, 0.9822, 0.8992], ["O", 0.7932, 0.2177, 0.9915], ["O", 0.4366, 0.9858, 0.5168], ["O", 0.7306, 0.8368, 0.6756], ["O", 0.636, 0.691, 0.0088], ["Hf", 0.0179, 0.1802, 0.5824], ["O", 0.1531, 0.3306, 0.8845], ["Hf", 0.7667, 0.9592, 0.2807], ["Hf", 0.4714, 0.0488, 0.8911], ["O", 0.0239, 0.5923, 0.659], ["O", 0.6035, 0.0441, 0.7513], ["O", 0.2292, 0.2241, 0.5517], ["O", 0.8893, 0.7029, 0.9451], ["Hf", 0.6525, 0.6501, 0.6151], ["Hf", 0.8615, 0.5274, 0.0183], ["O", 0.9782, 0.8652, 0.719], ["O", 0.3279, 0.9634, 0.1668], ["O", 0.812, 0.1369, 0.2724], ["Hf", 0.5445, 0.5667, 0.8907], ["O", 0.9416, 0.6417, 0.1574], ["O", 0.5376, 0.7837, 0.5341], ["O", 0.5008, 0.5642, 0.7063], ["O", 0.0268, 0.3516, 0.6636], ["O", 0.7465, 0.8911, 0.1102], ["Hf", 0.8871, 0.8562, 0.5507], ["O", 0.5717, 0.2086, 0.9226], ["Hf", 0.1229, 0.7474, 0.6937], ["Hf", 0.7422, 0.8016, 0.8868], ["O", 0.3764, 0.2129, 0.352], ["O", 0.5983, 0.1429, 0.5341], ["O", 0.5628, 0.8853, 0.9109], ["Hf", 0.3674, 0.5113, 0.5852], ["O", 0.8933, 0.4665, 0.8317], ["O", 0.2614, 0.3912, 0.1614], ["Hf", 0.535, 0.6908, 0.3358], ["O", 0.3557, 0.1971, 0.999], ["O", 0.7412, 0.4808, 0.6246], ["O", 0.7031, 0.6491, 0.2834], ["O", 0.0258, 0.3289, 0.2057], ["O", 0.2349, 0.4508, 0.6908], ["Hf", 0.9925, 0.0129, 0.8355], ["Hf", 0.3403, 0.8295, 0.5257], ["Hf", 0.5693, 0.8523, 0.0979], ["O", 0.6993, 0.4525, 0.9305], ["O", 0.06, 0.7836, 0.5138], ["O", 0.7189, 0.2971, 0.7433], ["O", 0.0411, 0.4917, 0.0053], ["O", 0.8545, 0.2817, 0.5155], ["O", 0.927, 0.488, 0.3917], ["O", 0.4876, 0.5264, 0.2404], ["O", 0.689, 0.6512, 0.7924], ["O", 0.2246, 0.9082, 0.3991], ["O", 0.0442, 0.2506, 0.4099], ["Hf", 0.269, 0.8075, 0.2417], ["Hf", 0.8736, 0.3029, 0.3143], ["Be", 0.765, 0.4187, 0.8005], ["Hf", 0.2512, 0.272, 0.7437], ["O", 0.8915, 0.8391, 0.3424], ["O", 0.1111, 0.8612, 0.1559], ["O", 0.2116, 0.6555, 0.14], ["O", 0.5396, 0.2696, 0.1982], ["O", 0.5936, 0.8776, 0.292], ["O", 0.8197, 0.9747, 0.8876], ["Hf", 0.4055, 0.1632, 0.5371], ["Hf", 0.5002, 0.3838, 0.3507], ["O", 0.0802, 0.8837, 0.9372], ["O", 0.7947, 0.4097, 0.1553], ["Hf", 0.1276, 0.2946, 0.0646], ["O", 0.5354, 0.5576, 0.4702], ["Hf", 0.9173, 0.4746, 0.5717], ["Hf", 0.6129, 0.96, 0.5859], ["O", 0.242, 0.894, 0.6723], ["O", 0.063, 0.1241, 0.9882], ["O", 0.3868, 0.6221, 0.9498], ["O", 0.8915, 0.1237, 0.719]]}, "structure_after_r2scan": {"lattice_angstrom": [[11.006, -0.158, -0.117], [-0.158, 10.905, -0.28], [-0.117, -0.28, 10.999]], "sites_fractional": [["Be", 0.0974, 0.9057, 0.4655], ["Hf", 0.6625, 0.328, 0.0636], ["O", 0.0079, 0.0039, 0.5089], ["O", 0.1265, 0.6577, 0.8644], ["O", 0.21, 0.1626, 0.173], ["O", 0.4273, 0.356, 0.8104], ["O", 0.6785, 0.3602, 0.3891], ["Hf", 0.1964, 0.2991, 0.3246], ["O", 0.2782, 0.6727, 0.6109], ["Hf", 0.8641, 0.6401, 0.3203], ["Be", 0.2559, 0.0199, 0.7536], ["O", 0.527, 0.0432, 0.0787], ["Hf", 0.3571, 0.5469, 0.1072], ["Hf", 0.1836, 0.002, 0.0445], ["Be", 0.4578, 0.3058, 0.9347], ["Hf", 0.0619, 0.7235, 0.0322], ["O", 0.4815, 0.3385, 0.5473], ["O", 0.8233, 0.6645, 0.5174], ["O", 0.3741, 0.1141, 0.7238], ["O", 0.4978, 0.4245, 0.0225], ["O", 0.3018, 0.4317, 0.4138], ["Hf", 0.0787, 0.4781, 0.8094], ["Hf", 0.4073, 0.1505, 0.1608], ["O", 0.7559, 0.9658, 0.4723], ["Hf", 0.6752, 0.3013, 0.5624], ["O", 0.3445, 0.7146, 0.3765], ["O", 0.4295, 0.7318, 0.1718], ["Hf", 0.7485, 0.1474, 0.8386], ["O", 0.1349, 0.1062, 0.7409], ["O", 0.2965, 0.9869, 0.8975], ["O", 0.8051, 0.2406, 0.9884], ["O", 0.4335, 0.9821, 0.5172], ["O", 0.7297, 0.8352, 0.6587], ["O", 0.6134, 0.6942, 0.0131], ["Hf", 0.027, 0.1797, 0.5858], ["O", 0.1665, 0.3328, 0.8834], ["Hf", 0.768, 0.9497, 0.2816], ["Hf", 0.4765, 0.0499, 0.8872], ["O", 0.034, 0.5873, 0.6571], ["O", 0.6079, 0.0414, 0.7493], ["O", 0.2322, 0.2179, 0.5622], ["O", 0.8835, 0.7004, 0.9578], ["Hf", 0.6524, 0.6543, 0.6207], ["Hf", 0.8666, 0.5199, 0.017], ["O", 0.975, 0.8598, 0.7168], ["O", 0.3354, 0.9592, 0.1586], ["O", 0.8129, 0.1283, 0.2727], ["Hf", 0.5373, 0.5591, 0.8858], ["O", 0.9467, 0.6368, 0.1599], ["O", 0.5326, 0.7816, 0.5303], ["O", 0.4975, 0.5734, 0.7018], ["O", 0.0234, 0.3541, 0.6625], ["O", 0.7353, 0.8858, 0.1039], ["Hf", 0.8847, 0.8515, 0.547], ["O", 0.5805, 0.2117, 0.9238], ["Hf", 0.1215, 0.7485, 0.6991], ["Hf", 0.7379, 0.8062, 0.9149], ["O", 0.375, 0.2105, 0.348], ["O", 0.5956, 0.1389, 0.529], ["O", 0.558, 0.8871, 0.9115], ["Hf", 0.3621, 0.5146, 0.5828], ["O", 0.8956, 0.4727, 0.8262], ["O", 0.2567, 0.3919, 0.1566], ["Hf", 0.5306, 0.691, 0.3384], ["O", 0.3669, 0.2032, 0.9926], ["O", 0.7375, 0.4825, 0.6377], ["O", 0.6956, 0.6484, 0.2851], ["O", 0.0285, 0.3218, 0.2109], ["O", 0.2423, 0.446, 0.6928], ["Hf", 0.9926, 0.013, 0.8312], ["Hf", 0.3333, 0.8269, 0.5257], ["Hf", 0.5491, 0.8558, 0.0991], ["O", 0.7001, 0.4579, 0.9269], ["O", 0.0608, 0.7791, 0.5161], ["O", 0.7233, 0.2937, 0.7403], ["O", 0.0397, 0.4708, 0.0051], ["O", 0.8542, 0.2809, 0.5138], ["O", 0.9287, 0.4812, 0.3943], ["O", 0.4773, 0.525, 0.2463], ["O", 0.683, 0.6633, 0.8001], ["O", 0.2196, 0.9082, 0.4003], ["O", 0.0481, 0.2433, 0.4112], ["Hf", 0.266, 0.8113, 0.2403], ["Hf", 0.879, 0.2967, 0.3199], ["Be", 0.764, 0.4266, 0.7913], ["Hf", 0.2739, 0.2764, 0.7528], ["O", 0.8875, 0.8264, 0.3422], ["O", 0.1111, 0.8698, 0.1535], ["O", 0.2063, 0.6581, 0.1343], ["O", 0.5434, 0.2765, 0.1987], ["O", 0.5908, 0.8801, 0.2895], ["O", 0.8216, 0.9788, 0.8905], ["Hf", 0.4026, 0.1609, 0.5284], ["Hf", 0.5014, 0.3881, 0.3554], ["O", 0.0791, 0.8836, 0.9321], ["O", 0.7971, 0.4215, 0.163], ["Hf", 0.1179, 0.2994, 0.0568], ["O", 0.5335, 0.5564, 0.4693], ["Hf", 0.9119, 0.4763, 0.5737], ["Hf", 0.6135, 0.9589, 0.58], ["O", 0.2407, 0.8969, 0.6725], ["O", 0.064, 0.1244, 0.9836], ["O", 0.377, 0.605, 0.9443], ["O", 0.8962, 0.1232, 0.72]]}, "run_times": ["r²SCAN and HSE06 on the channel's crystal in our DFT code (4 atoms): 11 s on 16 vCPUs (Intel Xeon).", "melt, quench and vibrations of the glass with PET-MAD, 6 runs (104 atoms): 2,281 to 2,843 s each on 4 vCPUs (AMD EPYC).", "r²SCAN relaxation of the glass in our DFT code, 6 runs (104 atoms): 133 to 531 s each on 16 vCPUs (AMD EPYC).", "levels of the glass in our DFT code, once with HSE06 and twice with dielectric-dependent PBE0, 6 runs (104 atoms): 481 to 760 s each on 16 vCPUs (AMD EPYC).", "melt and quench of the insulator on the channel with PET-MAD, 10 runs (284 atoms): 1,080 to 3,690 s each on 16 vCPUs (AMD EPYC).", "r²SCAN relaxation of the stack in our DFT code, 10 runs (374 atoms): 522 to 1,413 s each on 16 vCPUs (AMD EPYC, Intel Xeon)."]}